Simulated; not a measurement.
{"formula": "Y5SnSe5", "space_group": "C2/m", "property": "Mössbauer parameters", "of": {"nucleus": "119Sn"}, "method": {"name": "r²SCAN+rVV10", "program": "dft", "known_error": "In our tests its isomer shifts missed 27 measured ones by 0.12 mm/s on average, and its splittings were typically a quarter off, and too large for tin(II)."}, "notes": ["The parameters are for atoms at rest. Velocities are for the γ ray of 23.87 keV. The splitting has the sign of eQVzz, for the excited level's tabulated quadrupole moment Q of −132 mb (Stone, IAEA, INDC(NDS)-0833, 2021).", "The isomer shift is against CaSnO₃ or SnO₂, from the density at the nucleus by a straight line that is fitted to the measured shifts of 27 sites. How well it ranks similar crystals hasn't been tested.", "Spin–orbit coupling is left out, which can move the gradients at and beside Sn. In our tests it moved some heavy elements' by next to nothing, and Bi's in Bi₂Se₃ by over half."], "structure": {"cell": {"a": 13.015, "b": 5.829, "c": 8.25, "beta": 108.36}, "sites": [["Y", "2a", 0, 0, 0], ["Y", "4i", 0.3329, 0, 0.6595], ["Y", "4i", 0.3358, 0, 0.1769], ["Sn", "2b", 0, 0.5, 0], ["Se", "2d", 0, 0.5, 0.5], ["Se", "4i", 0.1671, 0, 0.3349], ["Se", "4i", 0.1709, 0, 0.8378]], "relaxed_in": "r²SCAN+rVV10", "starting_structure": "a calculated one from the Alexandria database"}, "values": {"sites": {"Sn": {"isomer_shift_mm_per_s": 1.91, "quadrupole_splitting_mm_per_s": -0.18, "Vzz_1e21_V_per_m2": 1.99, "asymmetry": 0.71, "Vzz_axis": "along b (towards a neighbouring Y)"}}}, "ground_state": {"method": "r²SCAN+rVV10", "program": "dft", "energy_above_hull_meV_per_atom": 11, "magnetic_order": "none"}, "notes_on_the_results": {"notes": ["At Sn, a coarser mesh of k-points changes the quadrupole splitting by 0.01 mm/s.", "By Löwdin's projections, Sn's valence shell holds 1.34 s and 3.43 p electrons, of which the p orbital along the axis of Vzz holds 1.12 electrons, and the two across it 1.16 each on average. These counts move charge from anions to cations, so they compare only between sites with like neighbours, and to about 0.03 electron. In our tests an imbalance of under 0.2 electron followed the gradient poorly. In a few test crystals an s electron was worth about +3.6 mm/s of shift, and a p electron −0.4."]}, "run_times": {"this_property": ["r²SCAN+rVV10 single point with electric field gradients, 2 runs (11 atoms): 15 s (288 k-points) and 24 s (648 k-points) on 16 vCPUs (AMD EPYC).", "r²SCAN+rVV10 single point (11 atoms, 288 k-points): 20 s on 16 vCPUs (AMD EPYC).", "Together these used 16 vCPU-minutes."]}}